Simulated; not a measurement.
{"formula": "Sc4CuAu2Zn", "space_group": "R-3m", "property": "relaxed structure and formation energy", "method": {"name": "r²SCAN", "program": "our DFT code", "known_error": "On alloys and other crystals with few anions or none in our tests, it missed measured formation enthalpies by 0.05 eV per atom and volumes by 1.5% on average. Its competing phases and elements may have used any of our builds. Put on one zero, their energies agreed within 0.13 meV per atom in nine of ten, but about one magnetic run in fifty ended in another state."}, "notes": ["A learned potential took the relaxation's first steps, and DFT finished it. No distortion of lower symmetry was looked for, except any that an order of spins or orbitals brings, so the crystal may be unstable against one.", "The values with spin–orbit coupling rest on a further run, with no atom moved. All the others leave it out. In our tests on six compounds, our DFT code and VASP differed by 0.01 eV per atom on average in the coupling's effect on the formation energy.", "The hull is built from a list of measured and predicted phases of these elements, in the same method. Most of those were relaxed by a learned potential and then loosely by DFT, which in a few left the potential's cell as it was.", "In our tests the cohesive energies of 22 transition metals missed by 0.4 eV per atom on average, and a compound carries its elements' errors in proportion.", "The states at the Fermi level are averaged over about 0.1 eV.", "A label such as Sc1 counts that element's sites, in the structure's order.", "The formation energy is relative to hcp Sc (ferromagnetic in r²SCAN, unlike the real metal; the moments lower that metal by about 40 meV per Sc atom), fcc Cu, fcc Au and hcp Zn.", "Our list of phases has no other structure of this formula, so none was compared."], "values": {"formation_energy_eV_per_atom": -0.604, "energy_above_hull_meV_per_atom": 10, "cohesive_energy_eV_per_atom": 4.14, "band_gap_eV": 0.0, "states_at_fermi_level_per_eV_per_atom": 0.6, "unenhanced_sommerfeld_coefficient_mJ_per_K2_per_mol_of_atoms": 1.42, "density_g_per_cm3": 7.85, "volume_Å3_per_atom": 18.58, "magnetic_order": "none", "formation_energy_with_spin_orbit_eV_per_atom": -0.629, "band_gap_with_spin_orbit_eV": 0.0, "states_at_fermi_level_with_spin_orbit_per_eV_per_atom": 0.59, "dimensions_of_bonding": 3, "is_polar": false, "nearest_neighbours_Å": {"Sc–Cu": 2.83, "Sc–Au": 2.86, "Sc–Zn": 2.91}, "neighbours": {"Sc1": "1 Cu at 2.83 Å, 4 Au (3 at 2.86 and 1 at 2.89 Å), 3 Zn at 2.91 Å and 6 Sc (3 at 3.33 and 3 at 3.40 Å)", "Sc2": "3 Cu at 2.88 Å, 4 Au (1 at 2.89 and 3 at 2.93 Å), 1 Zn at 2.93 Å and 6 Sc (3 at 3.28 and 3 at 3.33 Å)", "Cu": "8 Sc (2 at 2.83 and 6 at 2.88 Å) and 6 Au at 3.37 Å", "Au": "8 Sc (3 at 2.86, 2 at 2.89 and 3 at 2.93 Å), 3 Zn at 3.31 Å and 3 Cu at 3.37 Å", "Zn": "8 Sc (6 at 2.91 and 2 at 2.93 Å) and 6 Au at 3.31 Å"}, "lowest_mixture_of_other_formulas": [{"formula": "Sc2AuZn", "space_group": "P4/mmm", "share_of_atoms": 0.464, "formation_energy_eV_per_atom": -0.651, "structure_is_from": "OQMD"}, {"formula": "Sc2Au", "space_group": "Pnma", "share_of_atoms": 0.268, "formation_energy_eV_per_atom": -0.715, "structure_is_from": "the Materials Project"}, {"formula": "Sc2Cu7", "space_group": "C2/m", "share_of_atoms": 0.161, "formation_energy_eV_per_atom": -0.219, "structure_is_from": "our own calculations"}, {"formula": "Sc6Au5Zn", "space_group": "Cmmm", "share_of_atoms": 0.107, "formation_energy_eV_per_atom": -0.791, "structure_is_from": "Alexandria"}], "energy_above_that_mixture_meV_per_atom": 10}, "structure": {"cell": {"a": 4.722, "c": 23.098}, "sites": [["Sc", "6c", 0, 0, 0.1227], ["Sc", "6c", 0, 0, 0.373], ["Cu", "3a", 0, 0, 0], ["Au", "6c", 0, 0, 0.2478], ["Zn", "3b", 0, 0, 0.5]], "relaxed_in": "r²SCAN", "before_relaxation": {"source": "a calculated one from the Alexandria database", "space_group": "R-3m", "cell": {"a": 4.76, "c": 23.267}, "sites": [["Sc", "6c", 0, 0, 0.1226], ["Sc", "6c", 0, 0, 0.3729], ["Cu", "3a", 0, 0, 0], ["Au", "6c", 0, 0, 0.2476], ["Zn", "3b", 0, 0, 0.5]]}}, "notes_on_the_results": {"notes": ["No lower state came from starting with parallel or opposed spins."]}, "run_times": {"relaxation_and_ground_state": ["The learned potential PET-MAD, first guess at the structure, which DFT may not use (8 atoms): 10 s on 4 vCPUs (AMD EPYC).", "Our DFT code, r²SCAN single point, 16 runs: from 8 s (8 atoms, 64 k-points, spin-polarised) to 31 s (16 atoms, 128 k-points, spin-polarised, light settings) on 4 vCPUs (AMD EPYC), summing to 5.4 min.", "Our DFT code, r²SCAN relaxation (8 atoms, 256 k-points, 6 steps): 21 s on 4 vCPUs (AMD EPYC).", "Our DFT code, r²SCAN single point with band energies (8 atoms, 338 k-points, bands at 154 k-points): 9 s on 16 vCPUs (AMD EPYC).", "Our DFT code, r²SCAN single point with density of states (8 atoms, 108 k-points, 864-point k-mesh for the density of states): 15 s on 4 vCPUs (AMD EPYC).", "Our DFT code, r²SCAN+SOC single point with density of states (8 atoms, 108 k-points, 864-point k-mesh for the density of states): 14 s on 16 vCPUs (AMD EPYC).", "Together these used 31 vCPU-minutes."]}}